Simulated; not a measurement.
{"formula": "VRhIr4", "space_group": "Cmmm", "property": "relaxed structure and formation energy", "method": {"name": "r²SCAN", "program": "dft", "known_error": "On alloys and other crystals with few anions or none in our tests, it missed measured formation enthalpies by 0.05 eV per atom and volumes by 1.5% on average. Its competing phases and elements may have used any of our builds. Put on one zero, their energies agreed within 0.13 meV per atom in nine of ten, but about one magnetic run in fifty ended in another state."}, "notes": ["A learned potential took the relaxation's first steps, and DFT finished it. No distortion of lower symmetry was looked for, except any that an order of spins or orbitals brings, so the crystal may be unstable against one.", "The values with spin–orbit coupling rest on a further run, with no atom moved. All the others leave it out.", "The hull is built from a list of measured and predicted phases of these elements, in the same method. Most of those were relaxed by a learned potential and then loosely by DFT, which in a few left the potential's cell as it was.", "In our tests the cohesive energies of 22 transition metals missed by 0.4 eV per atom on average, and a compound carries its elements' errors in proportion.", "The states at the Fermi level are averaged over about 0.1 eV.", "A label such as Ir1 counts that element's sites, in the structure's order.", "The formation energy is relative to bcc V, fcc Rh and fcc Ir.", "Our list of phases has no other structure of this formula, so none was compared."], "structure": {"cell": {"a": 3.811, "b": 11.393, "c": 3.834}, "sites": [["V", "2a", 0, 0, 0], ["Rh", "2c", 0.5, 0, 0.5], ["Ir", "4i", 0, 0.3396, 0], ["Ir", "4j", 0, 0.1662, 0.5]], "relaxed_in": "r²SCAN", "before_relaxation": {"source": "a calculated one from the Alexandria database", "space_group": "Cmmm", "cell": {"a": 3.843, "b": 11.497, "c": 3.86}, "sites": [["V", "2a", 0, 0, 0], ["Rh", "2c", 0.5, 0, 0.5], ["Ir", "4i", 0, 0.3394, 0], ["Ir", "4j", 0, 0.1665, 0.5]]}}, "values": {"formation_energy_eV_per_atom": -0.331, "energy_above_hull_meV_per_atom": 48, "cohesive_energy_eV_per_atom": 6.77, "band_gap_eV": 0.0, "states_at_fermi_level_per_eV_per_atom": 0.65, "unenhanced_sommerfeld_coefficient_mJ_per_K2_per_mol_of_atoms": 1.53, "density_g_per_cm3": 18.41, "volume_Å3_per_atom": 13.87, "magnetic_order": "none", "formation_energy_with_spin_orbit_eV_per_atom": -0.335, "band_gap_with_spin_orbit_eV": 0.0, "states_at_fermi_level_with_spin_orbit_per_eV_per_atom": 0.62, "dimensions_of_bonding": 3, "is_polar": false, "nearest_neighbours_Å": {"V–Ir": 2.64, "Rh–Ir": 2.65}, "neighbours": {"V": "8 Ir (4 at 2.64 and 4 at 2.69 Å) and 4 Rh at 2.70 Å [cuboctahedron]", "Rh": "8 Ir (4 at 2.65 and 4 at 2.69 Å) and 4 V at 2.70 Å [cuboctahedron]", "Ir1": "2 V at 2.64 Å, 2 Rh at 2.65 Å and 8 Ir (4 at 2.70, 2 at 2.75 and 2 at 2.79 Å) [cuboctahedron]", "Ir2": "2 Rh at 2.69 Å, 2 V at 2.69 Å and 8 Ir (6 at 2.70 and 2 at 2.75 Å) [cuboctahedron]"}, "shortest_distances_of_other_pairs_Å": {"V–V": 3.81, "Rh–Rh": 3.81}, "lowest_mixture_of_other_formulas": [{"formula": "VIr3", "space_group": "P6_3/mmc", "share_of_atoms": 0.667, "formation_energy_eV_per_atom": -0.554, "structure_is_from": "the Materials Project"}, {"formula": "Rh4Ir5", "space_group": "I4/mmm", "share_of_atoms": 0.25, "formation_energy_eV_per_atom": -0.028, "structure_is_from": "OQMD"}, {"formula": "Rh2Ir", "space_group": "Immm", "share_of_atoms": 0.083, "formation_energy_eV_per_atom": -0.025, "structure_is_from": "Alexandria"}], "energy_above_that_mixture_meV_per_atom": 48}, "notes_on_the_results": {"notes": ["The VIr₃ in the mixture lies 19 meV per atom below a measured form, which is in space group Pm-3m (COD 1538096).", "No lower state came from starting with parallel spins."]}, "run_times": {"relaxation_and_ground_state": ["The learned potential PET-OMat, first guess at the structure, which DFT may not use (6 atoms): 10 s on 4 vCPUs (Intel Xeon).", "r²SCAN single point, 5 runs (6 atoms): from 8 s (120 k-points, spin-polarised) to 13 s (972 k-points) on 4 vCPUs (AMD EPYC), summing to 51 s.", "r²SCAN relaxation (6 atoms, 480 k-points, 6 steps): 20 s on 4 vCPUs (AMD EPYC).", "r²SCAN single point with band energies (6 atoms, 540 k-points, bands at 375 k-points): 24 s on 4 vCPUs (AMD EPYC).", "r²SCAN single point with density of states (6 atoms, 288 k-points, 2,304-point k-mesh for the density of states): 11 s on 4 vCPUs (AMD EPYC).", "r²SCAN+SOC single point with density of states (6 atoms, 288 k-points, 2,304-point k-mesh for the density of states): 21 s on 16 vCPUs (AMD EPYC).", "Together these used 13 vCPU-minutes."]}}